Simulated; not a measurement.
{"formula": "YPd6Au5", "space_group": "Cmmm", "property": "plasma frequency and Fermi velocity", "method": {"name": "r²SCAN", "program": "The DFT code and BoltzTraP2 26.3.1", "known_error": "In our tests on 28 metals, its plasma frequencies missed the measured ones by 13% in the median and were mostly too high, most of all in the magnets Fe and FeSn, at 1.7 and 2.6 times the measured."}, "notes": ["BoltzTraP2 interpolated the bands from 1224 irreducible k-points. The sums over the Fermi surface are at 300 K, without spin–orbit coupling. The plasma frequency is Drude's, unscreened. All electrons are taken to have one mean free path λ, which isn't calculated. Correlations that make electrons heavier are left out."], "values": {"plasma_frequency_eV": 4.35, "rms_fermi_velocity_1e5_m_per_s": 6.92, "resistivity_times_mean_free_path_1e-16_ohm_m2": 19.4, "lowest_plasma_frequency_eV": 4.32, "highest_plasma_frequency_eV": 4.41, "resistivity_times_mean_free_path_along_best_axis_1e-16_ohm_m2": 19.0, "resistivity_times_mean_free_path_along_worst_axis_1e-16_ohm_m2": 19.9}, "structure": {"cell": {"a": 4.208, "b": 12.48, "c": 7.654}, "sites": [["Y", "2a", 0, 0, 0], ["Pd", "4l", 0, 0.5, 0.2515], ["Pd", "8n", 0, 0.1686, 0.2538], ["Au", "2d", 0, 0, 0.5], ["Au", "4i", 0, 0.3307, 0], ["Au", "4j", 0, 0.3365, 0.5]], "relaxed_in": "r²SCAN", "starting_structure": "a calculated one from the Open Quantum Materials Database"}, "ground_state": {"method": "r²SCAN", "program": "dft", "energy_above_hull_meV_per_atom": 0, "magnetic_order": "none"}, "notes_on_the_results": {"notes": ["The plasma frequency is 4.41 eV along a, 4.32 along b and 4.32 along c, with a root mean square of 4.35. On their own k-mesh, these sums have 0.25 states per eV and atom at the Fermi level.", "The resistivity times λ is 19.0 × 10⁻¹⁶ Ω m² along a, 19.4 along c and 19.9 along b, with a harmonic mean of 19.4."]}, "run_times": {"this_property": ["r²SCAN single point with band energies, 8 runs (12 atoms, 240 k-points): from 16 s (bands at 81 k-points) to 42 s (bands at 484 k-points) on 16 vCPUs (AMD EPYC), summing to 3.8 min.", "BoltzTraP2, band interpolation and Boltzmann transport, 4 runs (12 atoms, 9 bands): from 9 s (81 irreducible k-points) to 16 s (1,224 irreducible k-points) on 4 vCPUs (AMD EPYC), summing to 46 s.", "Together these used 64 vCPU-minutes."]}}